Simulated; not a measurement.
{"material": "amorphous SiO₂/largely crystalline HfO₂ with an oxide layer of Pm", "family": "dipole layers between amorphous silica and largely crystalline hafnia", "design": {"dopant": "Pm", "codopant": null, "share": 50}, "added_cations_1e14_per_cm2": {"Pm": 7.26}, "method": "Learned potentials made this structure. NEP89 quenched the two films, and PET-MAD relaxed them, and then, with every mass set to 25 u, melted the middle of the stack at 5000 K, held it at 3200 K for 4.5 ps, cooled it to 1400 K in 9 ps and then to 100 K, and relaxed it. r²SCAN in our DFT code at 500 eV (PAW, Γ point, dipole correction) then relaxed it for up to 12 steps, towards 0.12 eV/Å. Atoms tagged 0 stayed where the potentials put them, and those tagged 2 moved as one body. The undoped stacks' and crystalline oxides' values were calculated beforehand in our DFT code, with the same PAW files. A threshold shift is the vacuum step of a blank, which is the same stack with a layer of HfO₂, less this stack's. The learned potential is poor for open 4f shells, so it melted La in place of Pm, and only the DFT relaxation tells the two apart. There Pm is trivalent, with its 4f electrons held in the core, so their levels are left out of the gap.", "check_against_measurements": "This method missed its check: for six elements, differences between mean shifts were 0.32 V off, where 0.25 was allowed and predicting no change gives 0.44. That supports a large change's direction, and not its size. The other quantities are unchecked. No measured shift was compared for Pm.", "limits": "There is no silicon channel, gate metal or fixed charge, and the layer was put at the interface by hand. The potentials have no explicit long-range electrostatics. PET-MAD's energies favour large dipoles more than r²SCAN's do, so it probably exaggerates differences between layers. The slab's free faces can set its gap. The melt's height is fixed by an assumed volume for each oxide, which the added thickness mostly repeats.", "note": "This is one small glass. Its step scatters from glass to glass by 0.6 to 1.2 V, depending on the layer, so only the mean of many is a prediction. A state's shares are as our DFT code divides it among the atoms, and another division would give other shares.", "caution": "Some of these results are doubtful; see the notes after them.", "zero_of_the_shifts": "The blank only adds HfO₂ to HfO₂, which should shift nothing, yet its vacuum step lies 0.26 ± 0.05 V from that of the stack with no layer, for an unknown cause. So the zero of these shifts is unsure by about that much, and those from the blank were mostly more negative than the measured ones.", "threshold_shift_of_all_cells_V": {"mean": -0.532, "standard_error": 0.08, "cells": 127, "mean_from_the_stack_with_no_layer": -0.267}, "r2SCAN": {"vacuum_step_hafnia_less_silica_eV": -0.53, "slab_gap_eV": 4.375, "highest_filled_state_shares": {"O": 0.95, "Si": 0.0, "Hf": 0.04, "Pm": 0.0}, "lowest_empty_state_shares": {"O": 0.46, "Si": 0.01, "Hf": 0.48, "Pm": 0.04}, "threshold_shift_V": -1.414, "largest_force_left_eV_per_angstrom": 0.643, "dopants": {"Pm": {"effective_coordination_number": 5.11, "oxygen_bond_angstrom": 2.354, "share_of_its_oxygens_on_Si": 0.56, "share_of_its_oxygens_on_Hf": 0.47}}, "Si_O_Si_bridges": 39, "oxygens_on_one_Si": 18, "O_O_bonds": 0}, "structure_from_the_learned_potentials": {"cell_angstrom": [10.5, 10.5, 30.0], "elements": "O O O O O Si Si O Si Si Si Si O O O O O O Si O O O Si O Si Si O Si Si O O O O O O Si O O O O Si O O O O Si Si Si O O O Si Si Si O O O O O O O Si O O O Si O O Si Si O O Hf Hf O Hf Hf O Hf O O O O O Hf O O O O Hf O O Hf Hf Hf Hf Hf O Hf O O Hf Hf O O O O O O O O Hf O O Hf O Hf O O O O O Hf O O Hf O O O O O Hf O O O O Hf O Hf O O O Hf O O Pm O O O O O Pm O Pm O Pm Pm Pm O Pm O O O Pm", "tags": "11100010101011010011110001001100010111001110101101010011110111000111000021212112221112111112212111112221211122222222222121111112212221112112122211111111111111111111", "positions_angstrom": [[7.043, 0.782, 9.352], [2.387, 5.186, 10.44], [0.813, 9.113, 10.121], [3.056, 2.138, 5.545], [9.836, 2.84, 7.838], [6.588, 8.017, 8.795], [1.109, 8.096, 11.345], [6.633, 6.939, 7.591], [3.333, 6.535, 10.173], [5.746, 5.693, 7.103], [6.198, 6.482, 11.506], [9.728, 3.36, 6.284], [8.794, 10.248, 10.912], [3.675, 1.486, 13.045], [7.892, 8.933, 8.64], [10.032, 9.052, 16.282], [4.562, 0.267, 6.713], [6.863, 2.815, 7.778], [9.16, 7.674, 15.946], [9.469, 0.434, 17.966], [7.594, 1.94, 11.664], [6.61, 7.449, 10.267], [1.737, 2.535, 6.379], [1.404, 1.349, 7.455], [3.181, 6.99, 6.958], [0.729, 5.334, 10.352], [0.522, 5.616, 8.787], [4.098, 9.515, 7.579], [8.727, 0.841, 12.157], [4.274, 9.42, 13.105], [2.936, 9.624, 8.731], [5.341, 8.984, 8.468], [10.031, 4.957, 6.409], [0.977, 1.146, 9.747], [1.696, 6.51, 6.557], [1.919, 10.28, 9.836], [4.652, 6.034, 10.972], [5.438, 3.964, 13.901], [3.284, 7.019, 8.593], [5.412, 4.876, 8.464], [4.085, 0.176, 12.176], [10.167, 1.624, 12.227], [7.025, 5.139, 11.694], [1.871, 3.975, 7.147], [1.541, 3.193, 12.92], [6.883, 3.196, 6.183], [0.015, 3.264, 12.406], [10.476, 9.71, 17.738], [3.531, 8.483, 6.456], [2.797, 0.074, 11.161], [0.426, 2.668, 5.423], [4.471, 4.665, 15.022], [5.512, 3.273, 8.578], [0.095, 1.511, 8.411], [0.309, 6.662, 11.203], [0.949, 8.746, 12.79], [0.047, 4.004, 10.911], [2.684, 7.673, 11.106], [6.562, 4.777, 6.054], [5.464, 0.458, 11.373], [8.389, 0.254, 13.603], [8.341, 10.3, 9.335], [9.449, 0.382, 8.313], [4.343, 6.039, 6.378], [8.344, 2.953, 5.576], [6.427, 1.508, 10.645], [5.518, 2.784, 10.132], [8.951, 6.879, 17.343], [0.892, 5.282, 7.249], [4.426, 1.811, 6.336], [4.299, 2.592, 7.759], [5.72, 2.302, 5.488], [7.418, 1.831, 24.147], [0.458, 3.576, 20.209], [2.165, 0.688, 24.566], [2.324, 6.181, 18.481], [3.918, 1.838, 24.146], [7.105, 9.093, 18.512], [9.456, 4.906, 17.529], [2.162, 5.941, 24.574], [0.415, 3.091, 22.568], [9.165, 8.381, 24.516], [9.942, 6.782, 14.855], [7.611, 4.993, 18.514], [2.308, 0.87, 19.444], [5.67, 0.688, 24.57], [3.926, 7.674, 18.537], [8.781, 6.921, 20.641], [0.601, 1.577, 20.297], [6.012, 0.062, 17.762], [6.82, 1.528, 18.755], [0.413, 5.617, 22.76], [3.913, 7.091, 24.144], [0.208, 7.511, 20.502], [9.166, 9.749, 23.037], [7.442, 5.312, 20.392], [7.409, 8.521, 20.433], [2.203, 4.318, 20.939], [1.88, 3.192, 16.645], [9.03, 9.678, 20.912], [9.163, 5.939, 24.577], [0.415, 1.834, 24.147], [5.667, 9.752, 23.041], [0.064, 8.576, 18.899], [5.665, 5.944, 24.573], [2.251, 7.167, 20.357], [0.423, 5.705, 19.355], [1.053, 4.936, 16.933], [7.418, 0.366, 22.749], [5.665, 3.13, 24.521], [9.166, 3.126, 24.529], [2.164, 9.755, 23.038], [2.162, 8.382, 24.51], [0.414, 8.343, 22.557], [7.416, 7.088, 24.146], [0.414, 0.37, 22.751], [9.165, 4.498, 23.054], [7.425, 3.089, 22.568], [5.662, 8.384, 24.516], [2.068, 2.734, 18.538], [3.916, 8.343, 22.558], [2.378, 9.792, 20.806], [3.973, 3.663, 20.27], [9.812, 3.207, 18.539], [0.783, 1.891, 15.62], [3.19, 9.053, 16.962], [5.103, 8.987, 16.372], [7.42, 8.338, 22.56], [3.914, 5.616, 22.761], [3.908, 1.769, 20.134], [3.919, 0.369, 22.754], [5.665, 4.504, 23.052], [2.167, 3.129, 24.521], [6.789, 0.579, 16.023], [3.656, 3.515, 15.87], [9.135, 4.17, 20.94], [0.414, 7.09, 24.143], [5.643, 9.474, 20.91], [3.875, 8.552, 20.361], [9.164, 0.683, 24.567], [8.597, 4.024, 16.02], [7.417, 5.615, 22.76], [2.162, 4.502, 23.05], [3.917, 3.091, 22.564], [9.408, 3.879, 13.348], [3.722, 3.762, 12.317], [3.297, 5.389, 14.098], [1.545, 10.255, 17.758], [2.38, 9.429, 15.186], [5.403, 5.671, 15.846], [4.016, 10.274, 18.486], [1.547, 0.559, 13.798], [6.337, 7.27, 12.906], [7.644, 5.256, 13.928], [6.223, 6.912, 20.031], [8.785, 1.724, 15.959], [6.332, 9.339, 14.222], [6.248, 6.925, 17.496], [5.74, 4.343, 20.927], [8.607, 1.414, 20.006], [3.754, 4.875, 18.656], [7.626, 7.843, 15.453], [2.185, 7.304, 16.799], [1.702, 7.168, 14.502]]}, "structure_after_r2SCAN": {"cell_angstrom": [10.5, 10.5, 30.0], "elements": "O O O O O Si Si O Si Si Si Si O O O O O O Si O O O Si O Si Si O Si Si O O O O O O Si O O O O Si O O O O Si Si Si O O O Si Si Si O O O O O O O Si O O O Si O O Si Si O O Hf Hf O Hf Hf O Hf O O O O O Hf O O O O Hf O O Hf Hf Hf Hf Hf O Hf O O Hf Hf O O O O O O O O Hf O O Hf O Hf O O O O O Hf O O Hf O O O O O Hf O O O O Hf O Hf O O O Hf O O Pm O O O O O Pm O Pm O Pm Pm Pm O Pm O O O Pm", "tags": "11100010101011010011110001001100010111001110101101010011110111000111000021212112221112111112212111112221211122222222222121111112212221112112122211111111111111111111", "positions_angstrom": [[7.091, 0.824, 9.342], [2.344, 5.117, 10.415], [0.758, 9.012, 10.072], [3.056, 2.138, 5.545], [9.836, 2.84, 7.838], [6.588, 8.017, 8.795], [1.026, 7.989, 11.307], [6.633, 6.939, 7.591], [3.278, 6.486, 10.15], [5.746, 5.693, 7.103], [6.114, 6.499, 11.496], [9.728, 3.36, 6.284], [8.777, 10.201, 10.912], [3.572, 1.786, 12.592], [7.892, 8.933, 8.64], [9.828, 8.596, 16.127], [4.562, 0.267, 6.713], [6.863, 2.815, 7.778], [8.844, 7.298, 15.823], [9.323, 0.103, 17.673], [7.427, 1.771, 11.759], [6.55, 7.469, 10.271], [1.737, 2.535, 6.379], [1.404, 1.349, 7.455], [3.181, 6.99, 6.958], [0.672, 5.228, 10.336], [0.522, 5.616, 8.787], [4.098, 9.515, 7.579], [8.654, 0.759, 12.175], [4.13, 9.902, 13.292], [2.936, 9.624, 8.731], [5.341, 8.984, 8.468], [10.031, 4.957, 6.409], [0.974, 1.094, 9.742], [1.696, 6.51, 6.557], [1.864, 10.199, 9.837], [4.596, 5.98, 10.938], [5.26, 4.251, 13.891], [3.284, 7.019, 8.593], [5.412, 4.876, 8.464], [4.003, 0.371, 12.05], [10.084, 1.567, 12.217], [7.023, 5.209, 11.653], [1.871, 3.975, 7.147], [1.332, 3.473, 13.003], [6.883, 3.196, 6.183], [-0.125, 3.224, 12.389], [10.242, 9.276, 17.575], [3.531, 8.483, 6.456], [2.646, -0.109, 11.254], [0.426, 2.668, 5.423], [4.174, 4.722, 15.018], [5.512, 3.273, 8.578], [0.095, 1.511, 8.411], [0.246, 6.546, 11.194], [0.807, 8.587, 12.77], [-0.03, 3.885, 10.831], [2.611, 7.596, 11.104], [6.562, 4.777, 6.054], [5.29, 0.365, 11.084], [8.286, 0.117, 13.598], [8.345, 10.297, 9.337], [9.449, 0.382, 8.313], [4.343, 6.039, 6.378], [8.344, 2.953, 5.576], [6.358, 1.467, 10.611], [5.533, 2.796, 10.122], [8.663, 6.451, 17.182], [0.892, 5.282, 7.249], [4.426, 1.811, 6.336], [4.299, 2.592, 7.759], [5.72, 2.302, 5.488], [7.039, 1.59, 24.131], [0.039, 3.415, 20.311], [1.786, 0.447, 24.55], [1.933, 5.813, 18.425], [3.538, 1.597, 24.13], [6.856, 8.852, 18.481], [9.111, 4.47, 17.461], [1.783, 5.7, 24.558], [0.035, 2.85, 22.552], [8.786, 8.14, 24.5], [9.535, 6.442, 14.647], [7.259, 4.741, 18.447], [2.033, 0.573, 19.244], [5.29, 0.446, 24.554], [3.603, 7.246, 18.489], [8.427, 6.677, 20.636], [0.445, 1.444, 20.131], [5.751, -0.197, 17.734], [6.59, 1.21, 18.738], [0.033, 5.375, 22.744], [3.533, 6.85, 24.128], [-0.158, 7.278, 20.47], [8.786, 9.508, 23.022], [7.085, 5.065, 20.329], [7.047, 8.282, 20.436], [1.832, 4.073, 20.951], [1.59, 2.889, 16.176], [8.699, 9.436, 20.874], [8.783, 5.698, 24.561], [0.035, 1.593, 24.131], [5.287, 9.511, 23.025], [-0.41, 8.25, 18.81], [5.285, 5.702, 24.558], [1.856, 6.907, 20.26], [0.033, 5.399, 19.349], [0.678, 4.508, 16.9], [7.038, 0.125, 22.733], [5.285, 2.888, 24.505], [8.787, 2.885, 24.514], [1.785, 9.514, 23.022], [1.782, 8.141, 24.494], [0.035, 8.101, 22.541], [7.036, 6.847, 24.13], [0.035, 0.128, 22.736], [8.785, 4.257, 23.039], [7.045, 2.848, 22.552], [5.282, 8.143, 24.5], [1.95, 1.88, 17.731], [3.536, 8.102, 22.542], [2.012, 9.519, 20.733], [3.628, 3.41, 20.332], [9.462, 2.9, 18.629], [0.555, 1.474, 15.196], [2.982, 8.587, 16.951], [4.893, 8.728, 16.338], [7.04, 8.097, 22.544], [3.535, 5.374, 22.745], [3.538, 1.559, 19.974], [3.539, 0.128, 22.738], [5.286, 4.262, 23.036], [1.788, 2.888, 24.506], [6.619, 0.264, 15.99], [3.355, 3.371, 15.486], [8.715, 3.957, 20.96], [0.034, 6.849, 24.128], [5.271, 9.18, 20.9], [3.509, 8.288, 20.279], [8.784, 0.442, 24.552], [8.367, 3.527, 15.937], [7.038, 5.374, 22.744], [1.783, 4.261, 23.034], [3.538, 2.85, 22.548], [9.141, 3.774, 13.205], [3.475, 3.97, 12.36], [3.05, 5.526, 14.086], [1.316, 9.691, 17.676], [2.226, 8.979, 15.116], [4.833, 5.572, 16.168], [3.763, 9.817, 18.531], [1.636, 0.076, 13.715], [6.09, 7.302, 12.882], [7.495, 5.096, 13.836], [5.921, 6.684, 19.902], [8.634, 1.302, 15.685], [6.065, 9.168, 14.345], [6.105, 6.727, 17.498], [5.374, 4.162, 20.913], [8.549, 0.95, 19.655], [3.203, 4.375, 18.644], [7.302, 7.561, 15.431], [1.799, 6.93, 16.74], [1.29, 6.932, 14.524]]}, "notes_on_the_results": {"known_limit": "Where our DFT code holds a lanthanide's 4f shell in the core, it uses pslibrary's PAW files with an added f projector. That projector was set by agreement with VASP, so a repeat in VASP isn't wholly independent. "}, "run_times": ["melt and quench of 2 cells with the learned potential PET-MAD, 64 runs (164 atoms): 2,072 to 5,028 s each on 4 vCPUs (AMD EPYC, Intel Xeon).", "r²SCAN relaxation in our DFT code, 128 runs (164 atoms): 156 to 1,005 s each on 16 vCPUs (AMD EPYC, Intel Xeon).", "HSE06 single point in our DFT code, 4 runs (164 atoms): 430 to 716 s each on 16 vCPUs (AMD EPYC, Intel Xeon)."]}